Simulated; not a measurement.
{"formula": "As2SeS2", "space_group": "P2_1/c", "property": "point defect", "of": {"defect": "S on As's site", "site": ["As", "4e", 0.053, 0.1288, 0.2786]}, "method": {"name": "HSE06 supercell at one k-point, with the atoms held where r²SCAN+rVV10 left them after a search in PBEsol, and corrected for its size", "program": "VASP 6.6.1, with our DFT code for the band gap and the permittivities, and pydefect 0.10.1 for the correction"}, "notes": ["Charges from +1 to −1 were calculated, in a supercell of 60 atoms whose images lie 9.5 Å apart. There, at one mean-value k-point, away from Γ, VASP relaxed twelve defect structures with PBEsol, and then, with r²SCAN+rVV10, the best at each charge that the defect held. A relaxation stops, often at its first step in the second functional, once it is predicted to gain under 4 meV more in the first or 8 meV in the second, and that gain is counted. One that runs out of steps may have up to 50 meV left. The size correction (after Kumagai and Oba) uses a static permittivity of 7.8 to 15.4 by axis. Of two sites it is on the one that is lowest at a charge of +1, by 0.46 eV in PBEsol. Its other charges were started only there, and on another site its levels may differ.", "Only the nearest neighbours are listed, so longer bonds may be left out.", "The remaining notes are on the crystal's structure and ground state.", "The gap in r²SCAN+rVV10 is typically 20 to 30% too narrow, by our tests."], "caution": "The crystal's structure or ground state is in some doubt; see the notes after the results.", "values": {"host_band_gap_eV": 1.79, "stable_charges": [1, -1], "further_charges_may_be_stable": true, "transition_levels": [{"charges": "+1/-1", "above_valence_band_eV": 1.02, "below_conduction_band_eV": 0.77}]}, "structure": {"cell": {"a": 4.483, "b": 9.459, "c": 11.922, "beta": 107.48}, "sites": [["As", "4e", 0.053, 0.1288, 0.2786], ["As", "4e", 0.288, 0.673, 0.9832], ["Se", "4e", 0.1803, 0.0825, 0.6633], ["S", "4e", 0.0603, 0.7044, 0.5987], ["S", "4e", 0.3688, 0.6313, 0.3831]], "relaxed_in": "r²SCAN+rVV10", "starting_structure": "a calculated one from the Materials Project"}, "ground_state": {"method": "r²SCAN+rVV10", "program": "our DFT code", "energy_above_hull_meV_per_atom": 20, "magnetic_order": "none"}, "notes_on_the_results": {"notes": ["VASP then ran HSE06 on three of the defect's structures and on the perfect cell, with the atoms held. Those are the states that were stable in r²SCAN or might become so, and the hybrid hasn't tested any other charge. The valence-band top is the perfect cell's highest level, moved by r²SCAN's step from its k-point to the true top, and the gap of 1.8 eV is HSE06's by our DFT code.", "As the Fermi level rises through the gap, the defect's charge goes from +1 to −1. (+1/−1) lies 1.02 eV above the valence-band top and 0.77 eV below the conduction-band bottom. It takes more than one electron at once, but there the charge 0 lies 0.09 eV higher, so near that a negative U isn't shown.", "Counting from the valence-band top, the study from r²SCAN+rVV10's energies, in the same gap, has (+1/−1) at 0.97 eV.", "At a charge of +1, it has 2 S at 2.04 to 2.08 Å, where As had 2 S at 2.26 to 2.31 Å and 1 Se at 2.45 Å (of which 1 Se is now 2.90 Å away), and lies 0.3 Å off the site, and one Se atom has moved 0.7 Å away from the defect's site, and one S and one Se have formed a bond of 2.33 Å. At a charge of −1, it has 2 S at 2.03 Å, where As had 2 S at 2.26 to 2.31 Å and 1 Se at 2.45 Å (of which 1 Se is now 3.30 Å away), and lies 0.6 Å off the site.", "The remaining notes are on the crystal's structure and ground state.", "The crystal's relaxation moved far from the starting structure.", "The crystal lies 20 meV per atom above another structure of this formula, one from our own calculations in space group P2_1/c too but with its atoms arranged differently."], "on_the_method": {"known_error": "This sort of defect wasn't checked systematically, but donors' levels deeper than 0.1 eV were 0.3 eV from measured ones on average, and anion vacancies' 0.5 eV."}}, "run_times": {"this_property": ["Our DFT code, r²SCAN single point (20 atoms, 20 k-points): 13 s on 4 vCPUs (AMD EPYC).", "Our DFT code, r²SCAN single point (20 atoms, 84 k-points): 14 s on 16 vCPUs (AMD EPYC).", "Our DFT code, r²SCAN single point with band energies, 2 runs (20 atoms, 20 k-points): 9 s (bands at 19 k-points) and 15 s (bands at 63 k-points) on 16 vCPUs (AMD EPYC).", "Our DFT code, HSE06 single point with band energies (20 atoms, 45 k-points, bands at 2 k-points): 3.9 min on 32 vCPUs (AMD EPYC).", "Our DFT code, r²SCAN single point with band energies (20 atoms, 48 k-points, bands at 4 k-points): 9 s on 16 vCPUs (AMD EPYC).", "Our DFT code, r²SCAN DFPT Γ-point phonons, permittivity and Born charges with their ground state (20 atoms, 48 k-points, further k-points of its own for the field's response): 2.5 min on 16 vCPUs (AMD EPYC).", "pydefect, finite-size charge corrections, 13 runs: 2 to 3 s each on 4 vCPUs, summing to 35 s.", "Its runs, timed or not, include those on the perfect crystal, and the semilocal search for the defect's structures."]}}